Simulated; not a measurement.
{"formula": "CuV2S4", "space_group": "Fd-3m", "property": "sound speeds, the Debye temperature, and rough estimates of the thermal conductivity", "method": {"name": "Christoffel's equation for sound, starting from the crystal as relaxed in LDA", "program": "dft", "run_in": "LDA", "by_quantity": ["Debye temperature, longitudinal speed of sound, transverse speed of sound: LDA, from the elastic constants"], "in_general": "The elastic constants, from strained cells in the ground state's own method, give the speeds and the Debye temperature. Cahill's model gives the conductivity of a glass, and Slack's formula a rough one for the crystal, with no scattering calculated and the anharmonicity guessed from Poisson's ratio. In our test on 51 measured crystals, with r²SCAN's elastic constants, Slack's was typically off by a factor of 2.6, either way. The ground state's own program gives the stresses. Our own scripts fit the elastic constants to them, and apply the published formulas.", "caveats": ["The ground state's runs didn't search the filling of the open d or f shell, so a state of lower energy, perhaps with a gap, may have been missed."]}, "caution": "Some of these results are doubtful; see the notes after them.", "structure": {"origin_choice": 2, "cell": {"a": 9.521}, "sites": [["Cu", "8a", 0.125, 0.125, 0.125], ["V", "16d", 0.5, 0.5, 0.5], ["S", "32e", 0.2546, 0.2546, 0.2546]], "relaxed_in": "LDA", "starting_structure": "a calculated one from the Materials Project"}, "values": {"longitudinal_sound_speed_of_a_polycrystal_in_km/s": 6.28, "shear_sound_speed_of_a_polycrystal_in_km/s": 3.11, "Debye_mean_of_the_sound_speeds_in_km/s": 3.49, "highest_sound_speed_in_any_direction_in_km/s": 6.38, "lowest_sound_speed_in_any_direction_in_km/s": 3.01, "acoustic_impedance_of_a_polycrystal_in_MRayl": 28.4, "Debye_temperature_from_the_elastic_constants_in_K": 417, "least_lattice_thermal_conductivity_at_300_K_by_Cahill's_model_in_W/(m_K)": 0.97, "lattice_thermal_conductivity_at_300_K_by_Slack's_formula_in_W/(m_K)": null}, "notes_on_the_results": {"notes": ["Sound, from the elastic constants by the DFT code's LDA: in a polycrystal 6.28 km/s lengthwise and 3.11 in shear, from a bulk modulus of 120 GPa, a shear modulus of 43.7 GPa and a density of 4.52 g/cm³. Its acoustic impedance is 28.4 MRayl.", "The three waves' speeds in km/s are 6.38, 3.01 and 3.01 along a. Over all directions they range from 3.01 to 6.38.", "Debye temperature: 417 K, from a mean speed of 3.49 km/s, which is over the single crystal's directions and weights the slowest waves most.", "Cahill's model gives 0.97 W/(m K) at 300 K for the conductivity that its lattice would have as a glass, which is roughly the least that it could have.", "In LDA it is a metal, whose electrons carry and scatter heat, so Slack's estimate is left out.", "The constants are rough, as the moments change abruptly under strain."], "on_the_method": {"caveats": ["The constants are rough, as the moments change abruptly under strain."]}}, "run_times": {"this_calculation": ["LDA relaxation in a fixed cell for the elastic constants, 6 runs (14 atoms, 10×10×10 k-mesh, spin-polarised): from 80 s (3 steps) to 13 min (6 steps) on 16 vCPUs (AMD EPYC), summing to 31 min."]}}